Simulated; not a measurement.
{"formula": "CoAs3", "space_group": "Im-3", "property": "the elastic constants, and the bulk, shear and Young's moduli", "method": {"name": "small strains, starting from the crystal as relaxed in optB88-vdW", "program": "VASP 6.6.1", "run_in": "optB88-vdW", "as_run": ["VASP strained the relaxed crystal, in optB88-vdW."], "in_general": "The cell is strained slightly along each independent direction, its atoms are relaxed, and the elastic constants are read from the stresses, in the ground state's own method and magnetic order. The moduli are Hill's means for a dense polycrystal at 0 K. They say how a perfect crystal gives at first, and nothing of when it yields or breaks. Our DFT code, VASP or ABINIT gives the forces and stresses, and our own scripts fit the constants to them. Outside our DFT code they also relax the atoms, and they correct VASP's stress for its cutoff."}, "notes": ["VASP strained the relaxed crystal, in optB88-vdW."], "structure": {"cell": {"a": 8.28}, "sites": [["Co", "8c", 0.25, 0.25, 0.25], ["As", "24g", 0, 0.1512, 0.3409]], "relaxed_in": "optB88-vdW", "starting_structure": "a measured one from the Crystallography Open Database"}, "values": {"bulk_modulus_in_GPa": 112, "shear_modulus_in_GPa": 83, "Young's_modulus_in_GPa": 201}, "notes_on_the_results": {"notes": ["Elastic constants in GPa (atoms relaxed under strains of about 2%): C₁₁ = 240, C₁₂ = 47.7, C₄₄ = 76.1.", "A polycrystal, by Hill's mean: bulk modulus 112 GPa, shear modulus 83.5 GPa, Young's modulus 201 GPa, Poisson's ratio 0.20."]}, "run_times": {"this_calculation": ["The learned potential PET-OMat, finite-difference Hessian to precondition DFT's relaxation, 2 runs (16 atoms): 9 to 10 s each on 4 vCPUs (AMD EPYC).", "VASP, optB88-vdW relaxation in a fixed cell for the elastic constants, 2 runs (16 atoms, 8×8×8 k-mesh, 3 steps): 23 to 40 min each on 32 vCPUs.", "Together these used 34 vCPU-hours."]}}